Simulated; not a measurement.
{"formula": "EuMg2Sb2", "space_group": "P-3m1", "property": "the band gap in LAK, TASK, mTASK or HLE17, semilocal stand-ins for a hybrid", "method": {"name": "a meta-GGA made for gaps, starting from the crystal as relaxed in r²SCAN+rVV10", "program": "VASP 6.6.1", "settings": {"functional": "TASK"}, "in_general": "Each meta-GGA is self-consistent on the ground state's structure and magnetic order, without spin–orbit coupling. Against measured gaps, our mean signed errors for s–p semiconductors and for insulators over 4.5 eV were: TASK +0.1 and −0.5 eV, mTASK +0.4 and +0.5, LAK −0.2 and −2.4, HLE17 −0.3 and −1.7, and r²SCAN −0.6 and −2.5. All were low for oxides with empty d shells, and TASK averaged −0.7 in oxides and fluorides. VASP gives the levels, and our own scripts find the band edges. Any check in GPAW calls Libxc through a wrapper of our own for LAK and HLE17, and makes some of its PAW files afresh."}, "structure": {"cell": {"a": 4.684, "c": 7.655}, "sites": [["Eu", "1a", 0, 0, 0], ["Mg", "2d", "1/3", "2/3", 0.3695], ["Sb", "2d", "1/3", "2/3", 0.7487]], "relaxed_in": "r²SCAN+rVV10", "starting_structure": "a measured one from the Crystallography Open Database"}, "values": {"band_gap_in_TASK_in_eV": null, "excess_of_the_least_direct_gap_over_the_band_gap_in_TASK_in_eV": null}, "notes_on_the_results": {"notes": ["Band gap in TASK, by VASP, on the structure and in the magnetic order that r²SCAN+rVV10 gave: not settled, since the electrons did not reach self-consistency."]}, "run_times": {"this_calculation": ["VASP, TASK ground state and band-edge search, including its r²SCAN start, with its SCF unconverged (10 atoms, 72 k-points, spin-polarised): 24 min on 16 vCPUs (Intel Xeon)."]}}